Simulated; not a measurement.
{"material": "GaN/In₀.₁₈₇₅Ga₀.₈₁₂₅N on GaN(0001)", "family": "junctions of wurtzite nitrides and oxides", "design": {"substrate": "GaN", "face": "0001", "first": "GaN", "second": "In0.1875Ga0.8125N"}, "junction": "GaN/In₀.₁₈₇₅Ga₀.₈₁₂₅N on GaN(0001)", "substrate": "GaN", "face": "0001", "method": "VASP 6.6.1, with our DFT code for larger cells. Each layer is strained to the substrate's lattice and relaxed in r²SCAN+rVV10. Its band edges are HSE06's, plus the shift that spin–orbit coupling gives the valence edge in r²SCAN. In the second layer, the runs without and with the coupling were repeated with a tighter solver, and the shift is from those. A superlattice of the two, relaxed in r²SCAN, lines them up. An alloy's conduction edge is the centre of its lowest unfolded valley. For the second layer, our DFT code then relaxed the small cell and several random ones of 256 atoms in r²SCAN+rVV10, under the same strain, and calculated their levels in HSE06. The random cells' mean edges take the place of the small cell's. They are lined up with that cell by the mean potential at their atoms. The two programs' energies are matched at the small cell's highest filled and lowest empty levels, and our DFT code's unfolded weights are scaled to match VASP's in the small cell. The superlattice, the spin–orbit shift and the structures that are shown are the small cell's.", "check_against_measurements": {"summary": "Against ten measured wurtzite junctions, all with GaN or ZnO as one side, changes in the barrier for holes were worse than predicting none. That comes from ScAlN on GaN, which missed a second-hand value (Jin et al., 2020, as quoted by Lonergan et al., 2026) by 0.79 eV. Our DFT code gives the same barrier within 0.01, and the cause is unchecked. Scandium was left out of these rules after that was seen. The other nine missed by 0.07 on average, where their measured barriers average only 0.11 and none is over 0.25, so they miss the bar too. Of four barriers for electrons, two came out at about half the measured value, and one at over twice it. Larger barriers are unchecked, and the gaps weren't scored.", "properties": {"barrier for electrons": {"bar": "missed, with only four measured junctions against the six needed, which were 0.18 eV off on barriers that average 0.33", "least_change_taken_as_resolved": "0.35 eV"}, "barrier for holes": {"bar": "missed, with an error in a change of 0.25 eV, or 0.09 without one junction with scandium, where predicting no change has 0.17 and the bar is half of that", "least_change_taken_as_resolved": "0.35 eV"}}, "failed": {"barrier for holes, counting one junction with scandium, which was then left out of the family": "an error in a change of 0.25 eV, against a bar of 0.09 and 0.17 for predicting no change"}}, "limits": "The atoms are at rest and the interfaces abrupt. Each layer is taken as coherent and uniform, whether or not it could be grown so. This method's gaps are mostly too small, by up to about 0.3 eV in cubic III–V compounds, 0.5 in cubic II–VI ones and 0.9 in ZnO, so it can close a narrow gap that is really open. On this polar face the layers' polarisation gives them fields. The barriers are the steps at the interfaces, without those. In the second layer, the small cell lines indium up in a chain, which tends to lift and split its top valence levels. That is why the edges are from larger cells. The splitting and the structures that are shown, the superlattice's too, have the chain, and aren't the random alloy's. The random cells' standard errors are only from the scatter between them, and their edges aren't known to have converged with their size. The line-up is the mean over two cuts of the alloy's cell, of which the first is shown. The check against measurements was made without the larger cells or the tighter solver, so it doesn't test those steps.", "definition": "A barrier is the step in energy that a carrier meets in passing from the first layer into the second, as the mean of the superlattice's two interfaces. For electrons it is the second layer's conduction edge less the first's, and for holes the first layer's valence edge less the second's.", "barriers_eV": {"HSE06": {"electrons": -0.512, "holes": -0.197}, "HSE06 with spin–orbit coupling": {"electrons": -0.512, "holes": -0.193}}, "alignment_as_calculated": "of type I, with both carriers in the second layer, though its smaller barrier is near enough to zero for the method's error to change the type", "fields_along_0001_in_the_superlattices_layers_MV_per_cm": [2.4, -1.9], "first_layer": {"material": "GaN", "cell": "four atoms", "unstrained_a_by_Vegards_law_A": 3.182, "mean_strain_in_plane_percent": 0.0, "strain_along_growth_axis_percent": -0.0, "mean_tensile_stress_in_plane_GPa": 0.0, "mean_bond_lengths_A": {"Ga–N": 1.947}, "band_gap_eV": {"HSE06": 3.224, "HSE06 with spin–orbit coupling": 3.223}, "HSE06_valleys_above_conduction_edge_eV": {"Γ": [-0.0], "U": [2.18, 2.18, 2.18], "K": [3.11], "M": [3.15, 3.15, 3.15]}, "r2SCAN_splitting_of_top_two_valence_bands_eV": 0.004, "structure_before_relaxing": {"cell_A": [[3.182, 0.0, 0.0], [-1.591, 2.756, 0.0], [0.0, 0.0, 5.181]], "symbols": ["Ga", "N", "Ga", "N"], "positions_A": [[0.0, 1.837, 1.295], [0.0, 1.837, 3.238], [1.591, 0.919, 3.886], [1.591, 0.919, 0.648]]}, "structure_after_relaxing": {"cell_A": [[3.182, 0.0, 0.0], [-1.591, 2.756, 0.0], [0.0, 0.0, 5.181]], "symbols": ["Ga", "N", "Ga", "N"], "positions_A": [[0.0, 1.837, 1.291], [0.0, 1.837, 3.243], [1.591, 0.919, 3.881], [1.591, 0.919, 0.652]]}}, "second_layer": {"material": "In0.1875Ga0.8125N", "cell": "one special quasirandom structure of 32 atoms, and 6 random cells of 256 for its edges", "unstrained_a_by_Vegards_law_A": 3.25, "mean_strain_in_plane_percent": -2.09, "strain_along_growth_axis_percent": 1.33, "mean_tensile_stress_in_plane_GPa": -8.6, "mean_bond_lengths_A": {"Ga–N": 1.942, "In–N": 2.092}, "band_gap_eV": {"HSE06": 2.516, "HSE06 with spin–orbit coupling": 2.517}, "standard_errors_of_the_random_cells_mean_eV": {"valence_edge": 0.007, "conduction_edge": 0.005, "gap": 0.012}, "small_cells_HSE06_valleys_above_its_own_conduction_edge_eV": {"Γ": [0.0], "U": [2.42, 2.39, 2.42], "K": [3.28], "M": [3.66, 3.71, 3.66]}, "small_cells_r2SCAN_splitting_of_top_two_valence_bands_by_strain_and_its_low_symmetry_eV": 0.085, "small_cells_own_highest_level_above_the_valence_edge_eV": 0.098, "structure_before_relaxing": {"cell_A": [[6.364, 0.0, 0.0], [-3.182, 5.511, 0.0], [0.0, 0.0, 10.697]], "symbols": ["In", "N", "Ga", "N", "Ga", "N", "Ga", "N", "Ga", "N", "Ga", "N", "Ga", "N", "Ga", "N", "In", "N", "Ga", "N", "Ga", "N", "Ga", "N", "Ga", "N", "In", "N", "Ga", "N", "Ga", "N"], "positions_A": [[0.0, 1.837, 1.337], [0.0, 1.837, 3.343], [1.591, 0.919, 4.011], [1.591, 0.919, 0.669], [0.0, 1.837, 6.686], [0.0, 1.837, 8.691], [1.591, 0.919, 9.36], [1.591, 0.919, 6.017], [-1.591, 4.593, 1.337], [-1.591, 4.593, 3.343], [0.0, 3.674, 4.011], [0.0, 3.674, 0.669], [-1.591, 4.593, 6.686], [-1.591, 4.593, 8.691], [0.0, 3.674, 9.36], [0.0, 3.674, 6.017], [3.182, 1.837, 1.337], [3.182, 1.837, 3.343], [4.773, 0.919, 4.011], [4.773, 0.919, 0.669], [3.182, 1.837, 6.686], [3.182, 1.837, 8.691], [4.773, 0.919, 9.36], [4.773, 0.919, 6.017], [1.591, 4.593, 1.337], [1.591, 4.593, 3.343], [3.182, 3.674, 4.011], [3.182, 3.674, 0.669], [1.591, 4.593, 6.686], [1.591, 4.593, 8.691], [3.182, 3.674, 9.36], [3.182, 3.674, 6.017]]}, "structure_after_relaxing": {"cell_A": [[6.364, 0.0, 0.0], [-3.182, 5.511, 0.0], [0.0, 0.0, 10.703]], "symbols": ["In", "N", "Ga", "N", "Ga", "N", "Ga", "N", "Ga", "N", "Ga", "N", "Ga", "N", "Ga", "N", "In", "N", "Ga", "N", "Ga", "N", "Ga", "N", "Ga", "N", "In", "N", "Ga", "N", "Ga", "N"], "positions_A": [[0.0, 1.831, 1.398], [0.0, 1.836, 3.53], [1.601, 0.894, 4.103], [1.576, 0.82, 0.508], [0.0, 1.843, 6.684], [0.0, 1.848, 8.648], [1.583, 0.909, 9.303], [1.594, 0.901, 6.061], [-1.578, 4.608, 1.277], [-1.497, 4.659, 3.253], [-0.0, 3.713, 4.037], [0.0, 3.76, 0.583], [-1.575, 4.587, 6.746], [-1.583, 4.582, 8.679], [-0.0, 3.677, 9.344], [-0.0, 3.688, 6.012], [3.182, 1.819, 1.348], [3.182, 1.734, 3.46], [4.763, 0.894, 4.103], [4.788, 0.82, 0.508], [3.182, 1.821, 6.741], [3.182, 1.839, 8.692], [4.781, 0.909, 9.303], [4.77, 0.901, 6.061], [1.578, 4.608, 1.277], [1.497, 4.659, 3.253], [3.182, 3.716, 4.077], [3.182, 3.776, 0.601], [1.575, 4.587, 6.746], [1.583, 4.582, 8.679], [3.182, 3.687, 9.339], [3.182, 3.674, 6.189]]}}, "superlattice_before_relaxing": {"cell_A": [[6.364, 0.0, 0.0], [-3.182, 5.511, 0.0], [0.0, 0.0, 31.597]], "symbols": ["Ga", "N", "Ga", "N", "Ga", "N", "Ga", "N", "Ga", "N", "Ga", "N", "Ga", "N", "Ga", "N", "Ga", "N", "Ga", "N", "Ga", "N", "Ga", "N", "Ga", "N", "Ga", "N", "Ga", "N", "Ga", "N", "Ga", "N", "Ga", "N", "Ga", "N", "Ga", "N", "Ga", "N", "Ga", "N", "Ga", "N", "Ga", "N", "In", "N", "Ga", "N", "Ga", "N", "Ga", "N", "Ga", "N", "Ga", "N", "Ga", "N", "Ga", "N", "In", "N", "Ga", "N", "Ga", "N", "Ga", "N", "Ga", "N", "In", "N", "Ga", "N", "Ga", "N", "In", "N", "Ga", "N", "Ga", "N", "Ga", "N", "In", "N", "Ga", "N", "Ga", "N", "In", "N"], "positions_A": [[0.0, 1.837, 1.291], [-0.0, 1.837, 3.243], [1.591, 0.919, 3.881], [1.591, 0.919, 0.652], [0.0, 1.837, 6.471], [-0.0, 1.837, 8.423], [1.591, 0.919, 9.062], [1.591, 0.919, 5.833], [0.0, 1.837, 11.652], [-0.0, 1.837, 13.604], [1.591, 0.919, 14.243], [1.591, 0.919, 11.014], [-1.591, 4.593, 1.291], [-1.591, 4.593, 3.243], [-0.0, 3.674, 3.881], [0.0, 3.674, 0.652], [-1.591, 4.593, 6.471], [-1.591, 4.593, 8.423], [-0.0, 3.674, 9.062], [0.0, 3.674, 5.833], [-1.591, 4.593, 11.652], [-1.591, 4.593, 13.604], [-0.0, 3.674, 14.243], [0.0, 3.674, 11.014], [3.182, 1.837, 1.291], [3.182, 1.837, 3.243], [4.773, 0.919, 3.881], [4.773, 0.919, 0.652], [3.182, 1.837, 6.471], [3.182, 1.837, 8.423], [4.773, 0.919, 9.062], [4.773, 0.919, 5.833], [3.182, 1.837, 11.652], [3.182, 1.837, 13.604], [4.773, 0.919, 14.243], [4.773, 0.919, 11.014], [1.591, 4.593, 1.291], [1.591, 4.593, 3.243], [3.182, 3.674, 3.881], [3.182, 3.674, 0.652], [1.591, 4.593, 6.471], [1.591, 4.593, 8.423], [3.182, 3.674, 9.062], [3.182, 3.674, 5.833], [1.591, 4.593, 11.652], [1.591, 4.593, 13.604], [3.182, 3.674, 14.243], [3.182, 3.674, 11.014], [0.0, 1.831, 16.94], [0.0, 1.836, 19.073], [1.601, 0.894, 19.646], [1.576, 0.82, 16.051], [0.0, 1.843, 22.227], [0.0, 1.848, 24.19], [1.583, 0.909, 24.845], [1.594, 0.901, 21.604], [-1.578, 4.608, 16.819], [-1.497, 4.659, 18.796], [-0.0, 3.713, 19.58], [0.0, 3.76, 16.126], [-1.575, 4.587, 22.288], [-1.583, 4.582, 24.221], [-0.0, 3.677, 24.886], [0.0, 3.688, 21.554], [3.182, 1.819, 16.89], [3.182, 1.734, 19.002], [4.763, 0.894, 19.646], [4.788, 0.82, 16.051], [3.182, 1.821, 22.283], [3.182, 1.839, 24.235], [4.781, 0.909, 24.845], [4.77, 0.901, 21.604], [1.578, 4.608, 16.819], [1.497, 4.659, 18.796], [3.182, 3.716, 19.62], [3.182, 3.776, 16.144], [1.575, 4.587, 22.288], [1.583, 4.582, 24.221], [3.182, 3.687, 24.881], [3.182, 3.674, 21.732], [0.0, 1.831, 27.643], [0.0, 1.836, 29.775], [1.601, 0.894, 30.348], [1.576, 0.82, 26.753], [-1.578, 4.608, 27.522], [-1.497, 4.659, 29.498], [-0.0, 3.713, 30.282], [0.0, 3.76, 26.828], [3.182, 1.819, 27.593], [3.182, 1.734, 29.705], [4.763, 0.894, 30.348], [4.788, 0.82, 26.753], [1.578, 4.608, 27.522], [1.497, 4.659, 29.498], [3.182, 3.716, 30.322], [3.182, 3.776, 26.846]]}, "superlattice_after_relaxing": {"cell_A": [[6.364, 0.0, 0.0], [-3.182, 5.511, 0.0], [0.0, 0.0, 31.597]], "symbols": ["Ga", "N", "Ga", "N", "Ga", "N", "Ga", "N", "Ga", "N", "Ga", "N", "Ga", "N", "Ga", "N", "Ga", "N", "Ga", "N", "Ga", "N", "Ga", "N", "Ga", "N", "Ga", "N", "Ga", "N", "Ga", "N", "Ga", "N", "Ga", "N", "Ga", "N", "Ga", "N", "Ga", "N", "Ga", "N", "Ga", "N", "Ga", "N", "In", "N", "Ga", "N", "Ga", "N", "Ga", "N", "Ga", "N", "Ga", "N", "Ga", "N", "Ga", "N", "In", "N", "Ga", "N", "Ga", "N", "Ga", "N", "Ga", "N", "In", "N", "Ga", "N", "Ga", "N", "In", "N", "Ga", "N", "Ga", "N", "Ga", "N", "In", "N", "Ga", "N", "Ga", "N", "In", "N"], "positions_A": [[-0.0, 1.838, 1.271], [-0.0, 1.837, 3.229], [1.587, 0.919, 3.896], [1.592, 0.898, 0.655], [-0.0, 1.834, 6.483], [-0.0, 1.836, 8.421], [1.592, 0.919, 9.057], [1.588, 0.919, 5.836], [-0.0, 1.845, 11.635], [0.0, 1.85, 13.578], [1.587, 0.908, 14.192], [1.593, 0.921, 11.001], [-1.575, 4.59, 1.339], [-1.582, 4.591, 3.273], [-0.0, 3.664, 3.906], [-0.0, 3.686, 0.62], [-1.593, 4.592, 6.471], [-1.592, 4.595, 8.412], [-0.0, 3.676, 9.049], [-0.0, 3.669, 5.843], [-1.592, 4.59, 11.628], [-1.592, 4.584, 13.564], [-0.0, 3.688, 14.224], [-0.0, 3.677, 10.987], [3.182, 1.813, 1.319], [3.182, 1.824, 3.26], [4.777, 0.919, 3.896], [4.772, 0.898, 0.655], [3.182, 1.836, 6.471], [3.182, 1.837, 8.413], [4.771, 0.919, 9.057], [4.776, 0.919, 5.836], [3.182, 1.846, 11.643], [3.182, 1.852, 13.591], [4.777, 0.908, 14.192], [4.771, 0.921, 11.001], [1.575, 4.59, 1.339], [1.581, 4.591, 3.273], [3.182, 3.668, 3.885], [3.182, 3.673, 0.797], [1.593, 4.592, 6.471], [1.591, 4.595, 8.412], [3.182, 3.674, 9.049], [3.182, 3.672, 5.83], [1.592, 4.59, 11.628], [1.592, 4.584, 13.564], [3.182, 3.694, 14.239], [3.182, 3.675, 10.987], [-0.0, 1.837, 16.963], [0.0, 1.838, 19.095], [1.601, 0.897, 19.664], [1.579, 0.82, 16.096], [0.0, 1.844, 22.234], [0.0, 1.848, 24.192], [1.583, 0.908, 24.836], [1.594, 0.902, 21.618], [-1.576, 4.612, 16.86], [-1.496, 4.661, 18.829], [0.0, 3.713, 19.601], [-0.0, 3.769, 16.166], [-1.575, 4.588, 22.293], [-1.583, 4.582, 24.222], [0.0, 3.677, 24.875], [0.0, 3.688, 21.57], [3.182, 1.822, 16.924], [3.182, 1.737, 19.032], [4.763, 0.897, 19.664], [4.784, 0.82, 16.096], [3.182, 1.822, 22.288], [3.182, 1.838, 24.237], [4.781, 0.907, 24.836], [4.771, 0.902, 21.618], [1.576, 4.611, 16.86], [1.496, 4.661, 18.829], [3.182, 3.719, 19.638], [3.182, 3.782, 16.197], [1.575, 4.588, 22.293], [1.583, 4.582, 24.222], [3.182, 3.687, 24.871], [3.182, 3.675, 21.746], [0.0, 1.832, 27.614], [0.0, 1.838, 29.742], [1.6, 0.894, 30.302], [1.576, 0.819, 26.74], [-1.578, 4.607, 27.498], [-1.496, 4.657, 29.469], [0.0, 3.713, 30.243], [0.0, 3.762, 26.813], [3.182, 1.819, 27.563], [3.182, 1.735, 29.672], [4.764, 0.894, 30.302], [4.788, 0.819, 26.74], [1.578, 4.607, 27.499], [1.496, 4.657, 29.469], [3.182, 3.716, 30.281], [3.182, 3.777, 26.832]]}, "run_times": ["r²SCAN+rVV10 relaxation of the 32-atom cell in our DFT code (32 atoms): 26 s on 16 vCPUs (AMD EPYC).", "HSE06 levels of the 32-atom cell in our DFT code (32 atoms): 38 s on 16 vCPUs (AMD EPYC).", "r²SCAN+rVV10 relaxation of a random cell of 256 atoms in our DFT code, 6 runs (256 atoms): 182 to 248 s each on 32 vCPUs (AMD EPYC, Intel Xeon).", "HSE06 levels of a random cell of 256 atoms in our DFT code, 6 runs (256 atoms): 16 to 20 s each on one H200."]}